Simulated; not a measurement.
{"formula": "YVCo2Sb2", "space_group": "Pmn2_1", "property": "electric field gradients and quadrupole couplings", "method": {"name": "r²SCAN", "program": "dft", "known_error": "In our tests on 74 crystals, 83 quadrupole couplings of various elements lay typically 10% from the measured ones, and within 25% four times in five, though small ones can be far off."}, "notes": ["The gradients are for atoms at rest. Vzz is the tensor's principal value of largest size. A coupling is the size of eQVzz/h, for the isotope's tabulated quadrupole moment Q (Stone, IAEA, INDC(NDS)-0833, 2021). A site's number counts its element's sites in the structure's order.", "Spin–orbit coupling is left out, which can move the gradients at and beside Sb. In our tests it moved some heavy elements' by next to nothing, and Bi's in Bi₂Se₃ by over half.", "The remaining notes are on the crystal's structure and ground state.", "r²SCAN puts the magnetic metals Cr, Fe and Co too low in energy beside many of their compounds, so one that has been made can seem unstable, most of all where that element is among its competing phases."], "caution": "Some of these results are doubtful; see the notes after them.", "structure": {"cell": {"a": 4.255, "b": 8.574, "c": 6.067}, "sites": [["Y", "2a", 0, 0.1205, 0], ["V", "2a", 0, 0.6178, 0.0255], ["Co", "2a", 0, 0.3943, 0.275], ["Co", "2a", 0, 0.8294, 0.2239], ["Sb", "2a", 0, 0.1454, 0.4991], ["Sb", "2a", 0, 0.6165, 0.5311]], "relaxed_in": "r²SCAN", "starting_structure": "a calculated one from the Open Quantum Materials Database"}, "values": {"sites": {"Y": {"Vzz_1e21_V_per_m2": -2.62, "asymmetry": 0.34}, "V": {"Vzz_1e21_V_per_m2": -1.25, "asymmetry": 0.31, "isotope": "51V", "quadrupole_coupling_size_MHz": 1.57, "highest_NQR_line_MHz": 0.333}, "Co1": {"Vzz_1e21_V_per_m2": -4.0, "asymmetry": 0.0, "isotope": "59Co", "quadrupole_coupling_size_MHz": 40.6, "highest_NQR_line_MHz": 8.7}, "Co2": {"Vzz_1e21_V_per_m2": 11.7, "asymmetry": 0.18, "isotope": "59Co", "quadrupole_coupling_size_MHz": 119, "highest_NQR_line_MHz": 25.4}, "Sb1": {"Vzz_1e21_V_per_m2": 8.6, "asymmetry": 0.89, "Vzz_axis": "at 53° to its shortest bond (to Co)", "isotope": "121Sb", "quadrupole_coupling_size_MHz": 113, "highest_NQR_line_MHz": 30.4}, "Sb2": {"Vzz_1e21_V_per_m2": 5.71, "asymmetry": 0.85, "Vzz_axis": "at 65° to its shortest bond (to Co)", "isotope": "121Sb", "quadrupole_coupling_size_MHz": 75.0, "highest_NQR_line_MHz": 20.3}}}, "ground_state": {"method": "r²SCAN", "program": "dft", "energy_above_hull_meV_per_atom": 118, "magnetic_order": "none"}, "notes_on_the_results": {"notes": ["By Löwdin's projections, Sb1's p orbital along the axis of Vzz holds 1.26 electrons, and the two across it 1.27 each on average; Sb2's p orbital along the axis of Vzz holds 1.25 electrons, and the two across it 1.26 each on average. These counts move charge from anions to cations, so they compare only between sites with like neighbours, and to about 0.03 electron. In our tests an imbalance of under 0.2 electron followed the gradient poorly.", "Where the asymmetry is near 1, Vzz's sign and axis say little.", "The remaining notes are on the crystal's structure and ground state.", "Without spin–orbit coupling, a narrow gap in r²SCAN of a compound of Sb, Te, Hg or Tl can be too wide as well as too narrow."]}, "run_times": {"this_property": ["r²SCAN single point with electric field gradients (12 atoms, 180 k-points): 57 s on 4 vCPUs (Intel Xeon).", "r²SCAN single point (12 atoms, 180 k-points): 1.7 min on 4 vCPUs (Intel Xeon).", "Together these used 10 vCPU-minutes."]}}